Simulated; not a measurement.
{"formula": "Cr3Pd7", "space_group": "C2/m", "property": "magnetic moments under pressure", "method": {"name": "r²SCAN, from cells of slightly less and more volume with the shape and atoms relaxed, at 0 K", "program": "dft", "known_error": "In our tests of r²SCAN on three strongly magnetic metals, the net moment's fall with pressure was within 12% of the measured one in two of them, but three times too small in YFe₂, and in 29 crystals whose d ln m/d ln V was 1 or more, another meta-GGA found no magnetic order in half, and typically differed by a factor of two in the rest."}, "notes": ["The remaining notes are on the crystal's structure and ground state.", "r²SCAN puts the magnetic metals Cr, Fe and Co too low in energy beside many of their compounds, so one that has been made can seem unstable, most of all where that element is among its competing phases.", "r²SCAN can give a metal moments that are too large, or that the real one lacks, and can choose the wrong order."], "caution": "The crystal's structure or ground state is in some doubt; see the notes after the results.", "structure": {"cell": {"a": 14.033, "b": 3.933, "c": 5.479, "beta": 102.66}, "sites": [["Cr", "2a", 0, 0, 0], ["Cr", "4i", 0.1963, 0, 0.6117], ["Pd", "2c", 0, 0, 0.5], ["Pd", "4i", 0.2023, 0, 0.1145], ["Pd", "4i", 0.395, 0, 0.6839], ["Pd", "4i", 0.4023, 0, 0.1886]], "relaxed_in": "r²SCAN", "starting_structure": "a calculated one from the Alexandria database"}, "values": {"log_moment_slope_with_log_volume": 0.57, "hydrostatic_bulk_modulus_GPa": 162}, "ground_state": {"method": "r²SCAN", "program": "dft", "energy_above_hull_meV_per_atom": 1, "magnetic_order": "antiferromagnetic"}, "notes_on_the_results": {"notes": ["With 2% less and more volume (steps of 0.02 in ln V), and the shape and atoms relaxed, in the same magnetic order, the pressure changes by +3.40 and −3.06 GPa, which is a bulk modulus of 162 GPa. Each 1% of volume changes a by 0.34%, b by 0.34% and c by 0.33%, and the angles too.", "The integral of the spin density's size, which is 1.19 μB per atom, changes by −1.16% when squeezed and by +1.12% when stretched, so d ln m/d ln V is 0.57.", "The remaining notes are on the crystal's structure and ground state.", "In its magnetic order, a distortion shifts atoms by up to 0.02 Å, which is averaged out in the structure that is given."]}, "run_times": {"this_property": ["r²SCAN relaxation in a fixed cell, 11 runs (20 atoms, 315 k-points, spin-polarised): from 68 s (2 steps) to 4.3 min (4 steps) on 16 vCPUs, summing to 26 min."]}}